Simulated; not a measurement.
{"material": "Fm-3m CaF₂(111) on Fm-3m Cu(111)", "what": "A dielectric film's permittivity, and the inverse capacitance of its ideal interface, calculated in r²SCAN+rVV10", "check_against_measurements": "The interface capacitance from this method failed its check against measurements, so it is only an ideal, abrupt interface's and shouldn't be taken for a real device's. On six measured capacitors it did worse than guessing, being about 60 m²/F too low for two of amorphous Al₂O₃, for which sapphire stood in, and from 7 too low to 9 too high for the others. The permittivities were far better than guessing, but also missed the bars that were set beforehand: the static one through a few crystals with soft modes, and the electronic one narrowly.", "cell": {"method": "Both lattices are from r²SCAN+rVV10 in VASP, and the electrode is strained to fit the film. This is the pair's smallest fit, whose faces needn't be those that would grow. The learned potential PET-MAD, with D3's dispersion, relaxed 32 placings and chose the endings and how the two lie. r²SCAN+rVV10 in our DFT code then relaxed the stack to 0.01 eV/Å, within any symmetry that it nearly had, and with the electrode's last 3 Å held where that potential left it. The DFT runs have no spin. It wasn't searched for unstable modes, and nothing tests whether the two would react.", "film": {"bulk_lattice_lengths_A": [5.427, 5.427, 5.427], "atoms": 63, "thickness_between_outer_atoms_A": 20.3, "plane_at_the_interface_before_relaxing": "3 F"}, "electrode": {"bulk_lattice_lengths_A": [3.569, 3.569, 3.569], "atoms": 35, "thickness_between_outer_atoms_A": 8.2, "plane_at_the_interface_before_relaxing": "7 Cu", "strain_in_the_plane": "−0.5% and −0.5%"}, "shortest_distance_across": "2.57 Å, from the electrode's Cu to the film's F"}, "definitions": "The permittivity is along the film's normal. For a film of thickness t, 1/C per area is t/(ε ε₀) plus this one interface's inverse capacitance, and a capacitor's other interface adds its own. t counts from where the film would begin if all its atoms had the density of its middle, and each Å by which that plane is moved into the film adds 11.29/ε m²/F. A negative value only means that the film acts thinner than t. The added oxide thickness is the same quantity in Å of SiO₂. The electrode's imperfect screening is included. A small part of that, the Fermi level's rise within its bands, was worked out from its levels outside the program. Here t counts from 1.64 Å above the electrode's highest atom. Our DFT code's own output counts t from the input's dielectric_boundary, midway between the two sides, and lacks that small part, so it prints another value.", "with_relaxed_ions": {"method": "r²SCAN+rVV10, on 5×5 k-points with 0.15 eV of Gaussian smearing. A charged sheet over the film draws in 3×10¹² electrons per cm², and the values come from a straight line through the potential's change in the film. The ions relax in its field, at 0 K, with the film free along its normal and in shear but clamped in its plane. Constant forces cancel those that the first relaxation left.", "program": "Our DFT code (PAW, 500 eV)", "known_error": "The permittivity was a median of 4% from measurements at room temperature, on 39 crystals, but four of the five measured above 30 came out 18 to 110% too high. The inverse capacitance failed its check, and in trials on about 40 stacks a thicker film, a tighter relaxation or an electrode's finer k-mesh moved it by up to 0.8 m²/F, but for one that then fell into another structure.", "errors_from_the_lines_bend_and_any_leak_alone": {"permittivity": 0.01, "inverse_capacitance_m2_per_F": 0.04}, "static_permittivity": 6.91, "inverse_interface_capacitance_m2_per_F": -1.3, "added_oxide_thickness_A": -0.5}, "with_frozen_ions": {"method": "r²SCAN+rVV10, on 5×5 k-points with 0.15 eV of Gaussian smearing. A charged sheet over the film draws in 3×10¹² electrons per cm², and the values come from a straight line through the potential's change in the film. The ions are frozen.", "program": "Our DFT code (PAW, 500 eV)", "known_error": "The permittivity was 5% too high on average, against 36 measured crystals. This inverse capacitance wasn't compared with measurements. A k-mesh twice as fine moved it by up to 0.3 m²/F on ten electrodes. VASP repeated it within 0.5 on five of the six stacks that had a value in both codes.", "errors_from_the_lines_bend_and_any_leak_alone": {"permittivity": 0.0004, "inverse_capacitance_m2_per_F": 0.01}, "electronic_permittivity": 2.21, "inverse_interface_capacitance_m2_per_F": 1.8, "added_oxide_thickness_A": 0.6}, "bulk_crystal": {"method": "The dielectric response of the film's bulk crystal in r²SCAN+rVV10, along the film's normal, at 0 K and in a fixed cell", "program": "our DFT code", "known_error": "Against measurements, the electronic value was 5% too high on average (41 crystals). The static one was a median of 5% off (43), but up to 60% too high where a mode is soft, and over three times too high in rutile.", "pressure_at_this_lattice_GPa": -0.5, "static_permittivity": 7.05, "electronic_permittivity": 2.2}, "structure": {"about": "As relaxed above. The first 63 atoms are the film's.", "cell_in_the_plane_A": [[0.0, 6.647], [-5.756, -3.323]], "symbols": "F Ca F F Ca F F Ca F F Ca F F Ca F F Ca F F Ca F F Ca F F Ca F F Ca F F Ca F F Ca F F Ca F F Ca F F Ca F F Ca F F Ca F F Ca F F Ca F F Ca F F Ca F Cu Cu Cu Cu Cu Cu Cu Cu Cu Cu Cu Cu Cu Cu Cu Cu Cu Cu Cu Cu Cu Cu Cu Cu Cu Cu Cu Cu Cu Cu Cu Cu Cu Cu Cu", "positions_A": "-3.84 2.18 36.97; -3.84 -0.03 36.17; -1.93 1.08 35.39; -3.84 -0.03 33.84; -1.93 1.08 33.06; -3.84 2.18 32.28; -1.93 1.08 30.71; -3.84 2.18 29.93; -3.84 -0.03 29.16; -3.84 2.18 27.59; -3.84 -0.03 26.81; -1.93 1.08 26.03; -3.84 -0.03 24.47; -1.93 1.08 23.69; -3.84 2.18 22.91; -1.93 1.08 21.35; -3.84 2.18 20.57; -3.84 -0.03 19.79; -3.84 2.18 18.25; -3.84 -0.03 17.46; -1.94 1.09 16.69; -5.76 -1.14 36.97; -5.76 3.29 36.17; -3.84 4.40 35.39; -5.76 3.29 33.84; -3.84 -2.25 33.06; -5.76 -1.14 32.28; -3.84 4.40 30.71; -5.76 -1.14 29.93; -0.01 -0.03 29.16; -5.76 -1.14 27.59; -0.01 -0.03 26.81; -3.84 4.40 26.03; -0.01 -0.03 24.47; -3.84 4.40 23.69; -5.76 -1.14 22.91; -3.84 4.40 21.35; -0.01 2.18 20.57; -0.01 -0.03 19.79; -0.01 2.18 18.24; -0.01 6.62 17.46; -3.85 4.38 16.69; -1.93 5.51 36.97; -1.93 3.29 36.17; -5.76 1.08 35.39; -1.93 3.29 33.84; -0.01 4.40 33.06; -1.93 5.51 32.28; -5.76 1.08 30.71; -1.93 5.51 29.93; -1.93 3.29 29.16; -1.93 5.51 27.59; -1.93 3.29 26.81; -5.76 1.08 26.03; -1.93 3.29 24.47; -5.76 1.08 23.69; -1.93 5.51 22.91; -0.01 4.40 21.35; -1.93 5.51 20.57; -1.92 3.29 19.79; -1.93 5.51 18.23; -1.92 3.29 17.46; -5.74 1.08 16.69; -4.67 -0.19 6.00; -4.94 1.23 8.04; -3.57 0.77 10.09; -4.68 -0.18 12.14; -4.95 1.23 14.25; -2.20 0.29 6.00; -2.47 1.71 8.04; -1.10 1.23 10.09; -2.20 0.29 12.13; -2.47 1.70 14.25; -3.02 4.56 6.00; -3.30 -0.66 8.04; -1.93 5.51 10.08; -3.03 4.56 12.13; -3.30 -0.66 14.13; -5.49 -2.56 6.00; -0.01 2.18 8.04; -4.39 -1.61 10.09; -5.47 -2.56 12.14; -0.01 2.18 14.16; -0.56 5.03 6.00; -0.83 -0.19 8.04; -5.21 2.66 10.09; -0.55 5.03 12.13; -0.83 -0.19 14.13; -1.38 2.66 6.00; -1.65 4.08 8.04; -0.29 3.61 10.09; -1.39 2.64 12.14; -1.66 4.08 14.13; -3.84 2.18 6.00; -4.12 3.61 8.04; -2.75 3.13 10.09; -3.84 2.18 12.20; -4.12 3.62 14.25"}, "run_times": ["structure search with the learned potential PET-MAD and D3 (98 atoms): 112 s on 16 vCPUs (AMD EPYC).", "r²SCAN+rVV10 relaxation of the stack in our DFT code (98 atoms): 134 s on 16 vCPUs (AMD EPYC).", "r²SCAN+rVV10 gating of the stack with frozen ions in our DFT code (98 atoms): 325 s on 16 vCPUs (AMD EPYC).", "r²SCAN+rVV10 gating of the stack with relaxed ions in our DFT code (98 atoms): 997 s on 16 vCPUs (AMD EPYC).", "r²SCAN+rVV10 dielectric response of the bulk crystal in our DFT code (3 atoms): 15 s on 16 vCPUs (AMD EPYC)."]}